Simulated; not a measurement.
{"formula": "CoIr2Ga3", "space_group": "P4/mmm", "property": "Mössbauer parameters", "of": {"nucleus": "193Ir"}, "method": {"name": "r²SCAN", "program": "dft", "known_error": "These runs use the DFT code's usual PAW data, as the ground state did."}, "notes": ["The hyperfine field rests on the calculated magnetic order, leaves out its orbital and dipolar parts, which can be as large, and isn't given as a value. It has hardly been tested at this nucleus, and may be several times off.", "Spin–orbit coupling is left out, which can move the gradients at and beside Ir. In our tests it moved some heavy elements' by next to nothing, and Bi's in Bi₂Se₃ by over half.", "The gradients are those of the magnetic state, whose order, uneven filling of the orbitals or slight distortion can give a site a gradient or an asymmetry that the structure's symmetry forbids.", "The remaining notes are on the crystal's structure and ground state.", "r²SCAN puts the magnetic metals Cr, Fe and Co too low in energy beside many of their compounds, so one that has been made can seem unstable, most of all where that element is among its competing phases.", "r²SCAN can give a metal moments that are too large, or that the real one lacks, and can choose the wrong order."], "caution": "The crystal's structure or ground state is in some doubt; see the notes after the results.", "structure": {"cell": {"a": 2.966, "c": 8.985}, "sites": [["Co", "1a", 0, 0, 0], ["Ir", "2g", 0, 0, 0.3279], ["Ga", "1d", 0.5, 0.5, 0.5], ["Ga", "2h", 0.5, 0.5, 0.1511]], "relaxed_in": "r²SCAN", "starting_structure": "a calculated one from the Alexandria database"}, "values": {"sites": {"Ir": {"isomer_shift_mm_per_s": -1.07, "quadrupole_splitting_mm_per_s": 0.41, "Vzz_1e21_V_per_m2": 2.68, "asymmetry": 0, "Vzz_axis": "along c", "contact_hyperfine_field_T": null}}}, "ground_state": {"method": "r²SCAN", "program": "dft", "energy_above_hull_meV_per_atom": 53, "magnetic_order": "antiferromagnetic", "kind_of_order_is_decided_in_this_method": false}, "notes_on_the_results": {"notes": ["The parameters are for atoms at rest. Velocities are for the γ ray of 73 keV. The splitting has the sign of eQVzz, for the ground level's tabulated quadrupole moment Q of +751 mb (Stone, IAEA, INDC(NDS)-0833, 2021).", "At Ir, a coarser mesh of k-points changes the quadrupole splitting by 0.06 mm/s.", "At Ir the calculation gives a contact hyperfine field of size 8.5 T.", "By Löwdin's projections in the DFT code, Ir's d orbitals hold 8.14 electrons, and dxy + dx²−y² − (dxz + dyz)/2 − dz² is −0.03, with z along the axis of Vzz. These counts move charge from anions to cations, so they compare only between sites with like neighbours, and to about 0.03 electron. A positive imbalance makes Vzz more positive, but uneven p orbitals, which aren't counted, often outweigh it.", "The isomer shift is against Ir metal, from the density at the nucleus by a straight line that is fitted to the measured shifts of 7 sites. So few sites make the known error itself unsure, and five of them are complex ions, which we calculated in salts of our own choice.", "The remaining notes are on the crystal's structure and ground state.", "The magnetic order is undecided, since the lowest states are too close to rank with confidence."]}, "run_times": {"this_property": ["r²SCAN single point with electric field gradients (12 atoms, 1,350 k-points, spin-polarised): 38 s on 16 vCPUs (Intel Xeon).", "r²SCAN single point with electric field gradients on a coarser k-mesh as a check (12 atoms, 576 k-points, spin-polarised): 32 s on 4 vCPUs (Intel Xeon).", "r²SCAN single point (12 atoms, 576 k-points, spin-polarised): 39 s on 16 vCPUs (AMD EPYC).", "Together these used 23 vCPU-minutes."]}}